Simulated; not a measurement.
{"material": "amorphous Nb₀.₉Si₀.₁O₂.₄₅ on monolayer MoSe₂", "family": "amorphous insulators on monolayer channels", "design": {"channel": "MoSe2", "host": "Nb", "guest": "Si", "share": 0.1, "nitrogen": 0}, "what": "one periodic stack of amorphous Nb₀.₉Si₀.₁O₂.₄₅ and monolayer MoSe₂, with two interfaces", "formula": "Mo12Nb30H8O85Se24Si3", "method": "A stack is periodic, with one perfect trigonal prismatic sheet of 12 formula units between the two faces of a film of the insulator. The film was melted and quenched alone by the learned potential PET-MAD, with every mass set to 25 u, and four hydrogens on each face, which extra anions balance (two H₂O in an oxide). Restraints kept it within 21 Å, the anions apart, and each hydrogen on an anion near its face. That potential, with D3's dispersion, laid the sheet on the film and set the stack's height. Then r²SCAN+rVV10 relaxed its atoms for up to about eight steps at Γ, and r²SCAN at one other k-point lined up the sheet and the film's middle by the potentials at their atoms. The insulator's edges are medians over 6 cells of the glass alone, which PET-MAD quenched and r²SCAN relaxed. They are from PBE0 with 1/ε∞ of exact exchange, in one snapshot of PET-MAD's zero-point and 300 K vibrations. The sheet is cut from the 2H crystal, as r²SCAN+rVV10 relaxes that. Its edges are the free sheet's in HSE06, each moved as spin–orbit coupling moves r²SCAN's. The code is our DFT code, but for the crystal, the spin–orbit shifts and the glass's ε∞, which are VASP's.", "check_against_measurements": {"summary": "This method failed its check, against 20 barriers for holes by photoemission on MoS₂ and WS₂ of one or more layers. A change of insulator was 1.31 eV off (root mean square), where 0.5 was allowed and predicting no change gives 1.28. The values were 1.0 eV off, and the worst, one each of TiO₂ and ZnO, 2.5 eV. Three changes of channel on silica were 0.95 eV off, against 0.57. Six conduction edges by internal photoemission were from 0.4 eV too low to 1.4 eV too high. These figures are from before hydrogen was tethered to the anions in the melt. The channel's gap, which the barrier for electrons subtracts, is unchecked, as are the density, the permittivity and the bonds.", "properties": {}}, "caveats": ["The barriers rest on the dipoles of the film's faces, which the potential and the assumed amount of hydrogen set, and the standard errors leave that out. The potential feels no long-range field, and nothing keeps a film unpolarised. So a stack's barriers are for the film's middle, between faces whose own can differ by 2 eV. An insulator that is grown on a sheet may meet it quite differently, and its screening of the sheet's gap isn't included.", "A stack has a gap if r²SCAN gives it over 0.3 eV at its one k-point. The others are averaged in, and the mean is unsound if they are the majority.", "By our own rule, a cell is partly crystallised if its cations' strongest Bragg peak is over half a perfect crystal's. Glassy ones have 0.15 to 0.4 of it, and some lie between.", "The hybrid's gaps of these glasses can miss those of real films by about 2 eV either way. Silica's is 9.9 eV against a measured 8.9 (Afanas'ev and Stesmans, 2000).", "The quick quench leaves defects in some films, such as molecules of water, or silicon with under four anions."], "this_stack": {"electron_barrier_ev": -0.364, "hole_barrier_ev": 3.784, "r2scan_gap_at_one_k_point_ev": 0.995}, "mean_of_all_stacks": {"electron_barrier_ev": -0.085, "hole_barrier_ev": 3.506, "percent_with_a_gap": 100.0}, "partly_crystallised": false, "strongest_bragg_peak_of_the_cations": 0.233, "closest_pair_across_without_hydrogen": {"atoms": "Se–O", "angstrom": 3.06}, "hydrogens_on_no_anion": 0, "oxygens_with_two_or_more_hydrogens": 1, "silicons_with_under_four_anions": 0, "quench_ps": 14.4, "structure_from_learned_potential": {"lattice_angstrom": [[11.46, 0.0, 0.0], [-5.73, 9.924, 0.0], [0.0, 0.0, 26.282]], "sites_fractional": [["Mo", 0.1856, 0.6664, 0.0568], ["Se", 0.8565, 0.3343, 0.9945], ["Se", 0.8519, 0.3334, 0.1192], ["Mo", 0.3519, 0.0002, 0.0561], ["Se", 0.0197, 0.6671, 0.9936], ["Se", 0.0185, 0.6674, 0.1194], ["Mo", 0.185, 0.1667, 0.0559], ["Se", 0.8532, 0.8336, 0.9924], ["Se", 0.8519, 0.8344, 0.1184], ["Mo", 0.3521, 0.5004, 0.056], ["Se", 0.0205, 0.1685, 0.9925], ["Se", 0.0186, 0.1652, 0.1193], ["Mo", 0.5187, 0.8334, 0.0556], ["Se", 0.185, 0.5002, 0.9934], ["Se", 0.1868, 0.5005, 0.1198], ["Mo", 0.5187, 0.334, 0.0557], ["Se", 0.1858, 1.0, 0.993], ["Se", 0.1852, 0.0004, 0.119], ["Mo", 0.6859, 0.6678, 0.0556], ["Se", 0.3515, 0.3336, 0.9928], ["Se", 0.3519, 0.3337, 0.1187], ["Mo", 0.8543, 0.0012, 0.055], ["Se", 0.5186, 0.6669, 0.9927], ["Se", 0.5193, 0.6678, 0.1186], ["Mo", 0.6863, 0.1683, 0.0554], ["Se", 0.351, 0.8328, 0.9939], ["Se", 0.3534, 0.8344, 0.1193], ["Mo", 0.8529, 0.5005, 0.0563], ["Se", 0.5181, 0.1667, 0.9929], ["Se", 0.5194, 0.1677, 0.1186], ["Mo", 0.0188, 0.834, 0.0561], ["Se", 0.6864, 0.5007, 0.9931], ["Se", 0.6851, 0.501, 0.1187], ["Mo", 0.0208, 0.3331, 0.057], ["Se", 0.6856, 0.001, 0.9923], ["Se", 0.6875, 0.0017, 0.1169], ["Nb", 0.8953, 0.0263, 0.3802], ["O", 0.0979, 0.2691, 0.2547], ["O", 0.5414, 0.5547, 0.6995], ["O", 0.1384, 0.482, 0.8058], ["O", 0.3209, 0.4819, 0.6345], ["Nb", 0.1204, 0.5455, 0.4886], ["O", 0.8868, 0.7894, 0.4708], ["O", 0.447, 0.9837, 0.4014], ["Nb", 0.6467, 0.4606, 0.4084], ["Nb", 0.9507, 0.2342, 0.6229], ["O", 0.6205, 0.9944, 0.5605], ["O", 0.014, 0.4076, 0.3102], ["Nb", 0.7222, 0.0207, 0.5044], ["Si", 0.1704, 0.8674, 0.6328], ["O", 0.8284, 0.9421, 0.3143], ["O", 0.2916, 0.9526, 0.6749], ["O", 0.0547, 0.9107, 0.64], ["O", 0.7323, 0.4647, 0.4716], ["O", 0.7571, 0.4317, 0.6913], ["Nb", 0.114, 0.6276, 0.831], ["O", 0.2495, 0.181, 0.6823], ["O", 0.9315, 0.0337, 0.6243], ["Nb", 0.8039, 0.5548, 0.536], ["Nb", 0.2154, 0.602, 0.6244], ["O", 0.4692, 0.2822, 0.868], ["O", 0.9249, 0.1535, 0.8547], ["O", 0.0589, 0.4326, 0.6263], ["O", 0.7954, 0.2272, 0.6396], ["O", 0.9848, 0.5837, 0.7692], ["O", 0.5751, 0.7922, 0.3102], ["Nb", 0.3355, 0.1003, 0.7203], ["O", 0.7451, 0.7674, 0.6356], ["O", 0.7304, 0.4156, 0.5837], ["O", 0.4036, 0.2874, 0.7588], ["Nb", 0.6271, 0.1199, 0.7637], ["O", 0.4009, 0.6247, 0.7939], ["O", 0.5824, 0.5703, 0.4439], ["O", 0.0925, 0.3701, 0.4829], ["O", 0.3631, 0.9756, 0.898], ["O", 0.8066, 0.7133, 0.2828], ["O", 0.0783, 0.1399, 0.7679], ["O", 0.269, 0.416, 0.7354], ["Nb", 0.3993, 0.7543, 0.7469], ["O", 0.8849, 0.1583, 0.5451], ["O", 0.5891, 0.0835, 0.3195], ["O", 0.0065, 0.196, 0.3511], ["O", 0.2988, 0.656, 0.6926], ["O", 0.2195, 0.5926, 0.551], ["Nb", 0.032, 0.0482, 0.6906], ["O", 0.022, 0.2145, 0.6844], ["Nb", 0.4379, 0.958, 0.5827], ["O", 0.575, 0.1227, 0.83], ["O", 0.0505, 0.5306, 0.4151], ["O", 0.7427, 0.3482, 0.9014], ["Nb", 0.6478, 0.3224, 0.8466], ["O", 0.5268, 0.1266, 0.6148], ["Nb", 0.0631, 0.2032, 0.5137], ["O", 0.6066, 0.9482, 0.2301], ["O", 0.7275, 0.0358, 0.3765], ["O", 0.8667, 0.9305, 0.7186], ["O", 0.4878, 0.9486, 0.7458], ["Si", 0.2703, 0.4725, 0.7922], ["Nb", 0.6973, 0.7355, 0.7034], ["O", 0.7489, 0.8025, 0.3966], ["O", 0.7665, 0.8722, 0.5383], ["O", 0.592, 0.7995, 0.7301], ["O", 0.0201, 0.65, 0.3175], ["O", 0.1777, 0.8974, 0.4567], ["O", 0.2524, 0.9245, 0.5796], ["Nb", 0.9088, 0.0694, 0.7989], ["O", 0.253, 0.6862, 0.883], ["O", 0.8089, 0.5349, 0.3744], ["O", 0.5598, 0.2742, 0.3988], ["Nb", 0.3339, 0.8837, 0.4517], ["O", 0.5918, 0.5443, 0.3485], ["O", 0.9804, 0.5313, 0.8778], ["O", 0.8001, 0.6732, 0.739], ["O", 0.2643, 0.7555, 0.7847], ["O", 0.0247, 0.9998, 0.5347], ["O", 0.1726, 0.0877, 0.8567], ["O", 0.6837, 0.1274, 0.4601], ["O", 0.2766, 0.7005, 0.4561], ["O", 0.1651, 0.1558, 0.4683], ["O", 0.0872, 0.7928, 0.8367], ["O", 0.9233, 0.725, 0.5709], ["Nb", 0.3248, 0.2354, 0.8245], ["O", 0.8963, 0.051, 0.4565], ["Nb", 0.6853, 0.7249, 0.3315], ["Nb", 0.8898, 0.8698, 0.5849], ["O", 0.8002, 0.3046, 0.3724], ["O", 0.4994, 0.343, 0.6463], ["Si", 0.9896, 0.2593, 0.2967], ["O", 0.7101, 0.4982, 0.8191], ["O", 0.8396, 0.1584, 0.275], ["O", 0.1297, 0.2644, 0.5752], ["O", 0.0246, 0.9701, 0.3925], ["O", 0.6827, 0.6177, 0.5313], ["O", 0.3939, 0.7977, 0.6111], ["O", 0.7429, 0.3205, 0.7806], ["O", 0.1289, 0.7075, 0.6354], ["Nb", 0.0554, 0.9603, 0.463], ["Nb", 0.6795, 0.9941, 0.2968], ["Nb", 0.6397, 0.1516, 0.3895], ["O", 0.7701, 0.088, 0.7615], ["O", 0.9153, 0.9086, 0.8199], ["O", 0.6131, 0.8475, 0.4697], ["Nb", 0.3736, 0.4049, 0.6815], ["O", 0.2886, 0.3772, 0.8336], ["O", 0.4255, 0.9678, 0.5085], ["Nb", 0.6357, 0.3053, 0.6425], ["Nb", 0.8088, 0.5163, 0.7566], ["Nb", 0.6978, 0.7396, 0.4734], ["O", 0.536, 0.1789, 0.7123], ["O", 0.1127, 0.9541, 0.735], ["O", 0.3086, 0.0558, 0.7907], ["O", 0.9773, 0.5563, 0.5135], ["Nb", 0.0925, 0.9401, 0.809], ["Nb", 0.9518, 0.4918, 0.3577], ["H", 0.8642, 0.7975, 0.2659], ["H", 0.189, 0.3401, 0.2597], ["H", 0.9627, 0.6855, 0.307], ["H", 0.6308, 0.0116, 0.2026], ["H", 0.8936, 0.4625, 0.8928], ["H", 0.308, 0.8811, 0.8901], ["H", 0.3435, 0.7161, 0.8717], ["H", 0.4277, 0.0138, 0.8706]]}, "structure_after_r2scan": {"lattice_angstrom": [[11.46, 0.0, 0.0], [-5.73, 9.924, 0.0], [0.0, 0.0, 26.282]], "sites_fractional": [["Mo", 0.2401, 0.6746, 0.0583], ["Se", 0.9086, 0.3423, 0.9949], ["Se", 0.9068, 0.3422, 0.1212], ["Mo", 0.4065, 0.0081, 0.0584], ["Se", 0.0746, 0.6762, 0.9948], ["Se", 0.0734, 0.675, 0.1214], ["Mo", 0.2402, 0.1754, 0.0583], ["Se", 0.9079, 0.8422, 0.9946], ["Se", 0.9067, 0.8419, 0.1213], ["Mo", 0.4073, 0.5087, 0.0582], ["Se", 0.0745, 0.1755, 0.9945], ["Se", 0.0737, 0.1748, 0.1215], ["Mo", 0.5734, 0.8414, 0.0581], ["Se", 0.2402, 0.508, 0.995], ["Se", 0.2403, 0.5079, 0.1215], ["Mo", 0.5735, 0.3417, 0.0578], ["Se", 0.2399, 0.009, 0.9952], ["Se", 0.2402, 0.0087, 0.1217], ["Mo", 0.7406, 0.6757, 0.0579], ["Se", 0.4065, 0.3418, 0.9947], ["Se", 0.4076, 0.3422, 0.1213], ["Mo", 0.9083, 0.0089, 0.0577], ["Se", 0.5734, 0.6753, 0.9947], ["Se", 0.5742, 0.6755, 0.1214], ["Mo", 0.7401, 0.1766, 0.0576], ["Se", 0.4067, 0.8411, 0.9954], ["Se", 0.4065, 0.8411, 0.1215], ["Mo", 0.9075, 0.5089, 0.0579], ["Se", 0.5713, 0.1737, 0.9948], ["Se", 0.5738, 0.1758, 0.1212], ["Mo", 0.0737, 0.8421, 0.0584], ["Se", 0.7406, 0.509, 0.9946], ["Se", 0.7405, 0.5087, 0.1209], ["Mo", 0.0738, 0.3412, 0.0583], ["Se", 0.7404, 0.0089, 0.9946], ["Se", 0.7414, 0.0102, 0.1199], ["Nb", 0.8719, 0.0303, 0.3834], ["O", 0.0785, 0.2712, 0.2586], ["O", 0.5204, 0.551, 0.6982], ["O", 0.1336, 0.4807, 0.8089], ["O", 0.2993, 0.4743, 0.6331], ["Nb", 0.1049, 0.5428, 0.4884], ["O", 0.8686, 0.7952, 0.4711], ["O", 0.429, 0.9872, 0.404], ["Nb", 0.6207, 0.4674, 0.4114], ["Nb", 0.9262, 0.2262, 0.6232], ["O", 0.5945, 0.9945, 0.5652], ["O", 0.9984, 0.4152, 0.3132], ["Nb", 0.6938, 0.0262, 0.5084], ["Si", 0.1447, 0.855, 0.6257], ["O", 0.8012, 0.9424, 0.3174], ["O", 0.2869, 0.9575, 0.6589], ["O", 0.034, 0.9034, 0.6353], ["O", 0.7113, 0.4773, 0.4752], ["O", 0.7417, 0.4293, 0.691], ["Nb", 0.1086, 0.6274, 0.8317], ["O", 0.2304, 0.1748, 0.6761], ["O", 0.9065, 0.0211, 0.6221], ["Nb", 0.7969, 0.5606, 0.5369], ["Nb", 0.1962, 0.5934, 0.6245], ["O", 0.4692, 0.2717, 0.862], ["O", 0.9215, 0.151, 0.848], ["O", 0.0378, 0.4247, 0.6272], ["O", 0.7732, 0.223, 0.6424], ["O", 0.9799, 0.5768, 0.7678], ["O", 0.5476, 0.8003, 0.3154], ["Nb", 0.3217, 0.0969, 0.7137], ["O", 0.7356, 0.7579, 0.6365], ["O", 0.7196, 0.4231, 0.5845], ["O", 0.3864, 0.2799, 0.7511], ["Nb", 0.6187, 0.1098, 0.7564], ["O", 0.3934, 0.6163, 0.7908], ["O", 0.5626, 0.5811, 0.4542], ["O", 0.0735, 0.3667, 0.4823], ["O", 0.3565, 0.9783, 0.8947], ["O", 0.7673, 0.7079, 0.286], ["O", 0.0679, 0.1228, 0.763], ["O", 0.2479, 0.4063, 0.7342], ["Nb", 0.3917, 0.7487, 0.7447], ["O", 0.8616, 0.1615, 0.5469], ["O", 0.5658, 0.0894, 0.3211], ["O", 0.9862, 0.1994, 0.3545], ["O", 0.2856, 0.6489, 0.6913], ["O", 0.2003, 0.5846, 0.5516], ["Nb", 0.0163, 0.0379, 0.6849], ["O", 0.999, 0.201, 0.6832], ["Nb", 0.4068, 0.9544, 0.5865], ["O", 0.5659, 0.1047, 0.8228], ["O", 0.0295, 0.5345, 0.4159], ["O", 0.7453, 0.3198, 0.8979], ["Nb", 0.6484, 0.3016, 0.845], ["O", 0.5113, 0.1375, 0.6082], ["Nb", 0.0382, 0.1971, 0.5138], ["O", 0.6063, 0.9605, 0.2303], ["O", 0.7075, 0.045, 0.3783], ["O", 0.8598, 0.9169, 0.7172], ["O", 0.4782, 0.9414, 0.7339], ["Si", 0.2607, 0.4664, 0.7915], ["Nb", 0.6833, 0.7232, 0.7052], ["O", 0.7258, 0.8104, 0.4005], ["O", 0.7454, 0.8848, 0.5381], ["O", 0.5913, 0.7963, 0.735], ["O", 0.9873, 0.6528, 0.3204], ["O", 0.1612, 0.8964, 0.4559], ["O", 0.218, 0.8994, 0.5702], ["Nb", 0.8985, 0.0577, 0.7944], ["O", 0.2465, 0.69, 0.8831], ["O", 0.7785, 0.535, 0.3773], ["O", 0.5411, 0.2822, 0.402], ["Nb", 0.3187, 0.8831, 0.4541], ["O", 0.5604, 0.5541, 0.3578], ["O", 0.9705, 0.5362, 0.8768], ["O", 0.7807, 0.6593, 0.7424], ["O", 0.2634, 0.7524, 0.7839], ["O", 0.0028, 0.9972, 0.5342], ["O", 0.1709, 0.0839, 0.8509], ["O", 0.6616, 0.1354, 0.4622], ["O", 0.2603, 0.6985, 0.4575], ["O", 0.1441, 0.1552, 0.4685], ["O", 0.0863, 0.7935, 0.8302], ["O", 0.9308, 0.7312, 0.5679], ["Nb", 0.3236, 0.2303, 0.8205], ["O", 0.8727, 0.058, 0.4583], ["Nb", 0.6561, 0.7323, 0.3352], ["Nb", 0.8603, 0.8506, 0.5811], ["O", 0.7781, 0.3112, 0.3733], ["O", 0.4825, 0.342, 0.6459], ["Si", 0.9728, 0.2659, 0.3003], ["O", 0.7126, 0.4821, 0.8213], ["O", 0.8207, 0.1665, 0.2804], ["O", 0.1043, 0.2584, 0.5756], ["O", 0.0008, 0.9714, 0.3941], ["O", 0.6965, 0.6529, 0.5403], ["O", 0.3721, 0.7915, 0.6097], ["O", 0.7355, 0.3075, 0.7753], ["O", 0.1077, 0.6985, 0.6358], ["Nb", 0.0396, 0.9597, 0.4632], ["Nb", 0.6588, 0.0027, 0.2977], ["Nb", 0.6176, 0.1558, 0.3912], ["O", 0.7601, 0.0766, 0.7561], ["O", 0.9108, 0.9012, 0.8173], ["O", 0.5885, 0.8559, 0.4714], ["Nb", 0.3534, 0.3973, 0.6801], ["O", 0.2852, 0.3702, 0.8305], ["O", 0.4095, 0.9689, 0.5107], ["Nb", 0.6201, 0.3051, 0.6415], ["Nb", 0.8025, 0.5068, 0.7572], ["Nb", 0.6803, 0.7534, 0.4758], ["O", 0.5221, 0.172, 0.707], ["O", 0.1152, 0.9487, 0.7271], ["O", 0.3058, 0.054, 0.7842], ["O", 0.9602, 0.5508, 0.5137], ["Nb", 0.0874, 0.9383, 0.8026], ["Nb", 0.9286, 0.4945, 0.3592], ["H", 0.8194, 0.7826, 0.2633], ["H", 0.1601, 0.3548, 0.2526], ["H", 0.9274, 0.6838, 0.3083], ["H", 0.6447, 0.986, 0.1963], ["H", 0.8899, 0.4604, 0.8926], ["H", 0.3213, 0.8822, 0.8978], ["H", 0.3338, 0.7003, 0.8765], ["H", 0.4058, 0.0026, 0.863]]}, "definitions": "The barrier for holes is the channel's valence edge less the insulator's, and that for electrons is the insulator's conduction edge less the channel's. By our own rule, the glass's valence edge passes over one filled level for every 20 anions, which in oxides usually puts it 0.2 to 0.7 eV under the highest, and with nitrogen can put it further. Its conduction edge passes over up to as many empty levels that are spread over fewer than ten atoms.", "run_times": ["r²SCAN and HSE06 on the channel in our DFT code, 2 runs (3 to 12 atoms): 10 to 58 s each on 16 vCPUs (AMD EPYC).", "melt, quench and vibrations of the glass with PET-MAD, 6 runs (100 atoms): 766 to 1,734 s each on 4 vCPUs (AMD EPYC, Intel Xeon).", "r²SCAN relaxation of the glass in our DFT code, 6 runs (100 atoms): 225 to 1,044 s each on 16 vCPUs (AMD EPYC, Intel Xeon).", "levels of the glass in our DFT code, once with HSE06 and twice with dielectric-dependent PBE0, 6 runs (100 atoms): 267 to 774 s each on 16 vCPUs (AMD EPYC, Intel Xeon).", "melt and quench of the film with PET-MAD, 16 runs (126 atoms): 2,004 to 3,536 s each on 4 vCPUs (AMD EPYC).", "relaxation of the sheet on the film with PET-MAD and D3, 16 runs (162 atoms): 391 to 1,200 s each on 4 vCPUs (AMD EPYC).", "r²SCAN+rVV10 relaxation of the stack in our DFT code, 16 runs (162 atoms): 89 to 270 s each on 16 vCPUs (AMD EPYC, Intel Xeon)."]}